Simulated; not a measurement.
{"formula": "Rb3CuSe2", "space_group": "R-3c", "property": "band gap under pressure", "method": {"name": "r²SCAN+rVV10, from cells of slightly less and more volume with the shape and atoms relaxed, at 0 K", "program": "dft", "known_error": "In our tests of r²SCAN on nine mostly stiff crystals without moments, the gap's dE/d ln V was on average 1.0 eV from the measured one and its dE/dP 7 meV per GPa, though a soft crystal's error per GPa can be many times that."}, "notes": ["The remaining notes are on the crystal's structure and ground state.", "r²SCAN+rVV10 puts Cu's and Ag's filled d levels too high, so such a compound's gap is typically 0.6 to 1.1 eV too narrow, and can close."], "structure": {"cell": {"a": 9.266, "c": 17.988}, "sites": [["Rb", "18e", 0.2837, 0, 0.25], ["Cu", "6b", 0, 0, 0], ["Se", "12c", 0, 0, 0.1245]], "relaxed_in": "r²SCAN+rVV10", "starting_structure": "a calculated one from the Open Quantum Materials Database"}, "values": {"gap_slope_with_pressure_meV_per_GPa": 123, "gap_slope_with_log_volume_eV": -2.28, "least_direct_gap_slope_with_log_volume_eV": -2.28, "hydrostatic_bulk_modulus_GPa": 18.5}, "ground_state": {"method": "r²SCAN+rVV10", "program": "dft", "energy_above_hull_meV_per_atom": 0, "band_gap_eV": 2.08, "magnetic_order": "none"}, "notes_on_the_results": {"notes": ["With 2% less and more volume (steps of 0.02 in ln V), and the shape and atoms relaxed, the pressure changes by +0.39 and −0.35 GPa, which is a bulk modulus of 18.5 GPa. Each 1% of volume changes a by 0.35% and c by 0.29%.", "The r²SCAN+rVV10 gap changes by +46 meV when squeezed and by −46 meV when stretched, so dE/d ln V is −2.28 eV and dE/dP is 123.3 meV per GPa.", "The gap stays direct, so the least direct gap has nearly the same slope."]}, "run_times": {"this_property": ["r²SCAN+rVV10 relaxation in a fixed cell, 5 runs (12 atoms, 80 k-points): from 4 s (1 step) to 17 s (3 steps) on 16 vCPUs, summing to 46 s.", "r²SCAN+rVV10 single point with band energies, 2 runs (12 atoms, 3×3×3 k-mesh, bands at 24 k-points): 7 s each on 4 vCPUs (AMD EPYC).", "r²SCAN+rVV10 single point with band energies (12 atoms, 3×3×3 k-mesh, bands at 24 k-points): 4 s on 16 vCPUs (AMD EPYC).", "Together these used 14 vCPU-minutes."]}}